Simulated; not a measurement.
{"material": "amorphous Hf₀.₈In₀.₂O₁.₉ on GaN", "family": "amorphous insulators on GaN and silicon carbide", "design": {"channel": "GaN", "host": "Hf", "guest": "In", "share": 0.2, "nitrogen": 0}, "what": "one periodic stack of amorphous Hf₀.₈In₀.₂O₁.₉ and GaN(0001), with two interfaces", "formula": "Ga120Hf32In8H18N120O85", "method": "Quenched from the melt with the learned potential PET-MAD, and partly relaxed in r²SCAN with the channel's inner planes held. The barriers use this stack's line-up, HSE06 edges for the channel, and dielectric-dependent PBE0 edges for the vibrating glass. The channel is two mirrored halves, whose backs are capped with hydrogen and face each other across a gap.", "check_against_measurements": {"summary": "Barriers for holes were compared with 18 photoemission values from three groups, mostly of simple oxides on GaN. A change of insulator within one group's values was 0.63 eV off, against 1.03 eV for predicting no change, but among the metal oxides alone it was hardly better than predicting no change. Barriers for electrons failed the same check (1.6 eV off, no better than no change), and oxynitrides, the interface's own dipole and the other properties are unchecked.", "properties": {"barrier for holes": {"bar": "missed, with an error in a change of 0.63 eV, where 0.5 was allowed and predicting no change gives 1.03", "least_change_taken_as_resolved": "0.65 eV"}}, "failed": {"barrier for electrons": "an error in a change of 1.63 eV, against a bar of 0.50 and 1.60 for predicting no change"}}, "known_limit": "Against 12 measured cases on GaN and SiC, ten of this method's conduction edges were within about 0.8 eV, as often high as low. MgO's was about 3 eV too low, and that of an oxide of Al and Ti 1.5 eV too high. So a change in the barrier for electrons between insulators was no better than predicting none.", "caveats": ["By our own rule, a cell is partly crystallised if its cations' strongest Bragg peak is over half a perfect crystal's. Glassy ones have 0.15 to 0.4 of it, and some lie between.", "The hybrid's gaps of these glasses can miss those of real films by about 2 eV either way. Silica's is 9.9 eV against a measured 8.9 (Afanas'ev and Stesmans, 2000), and MgO's barriers on GaN are 2.3 eV for holes and 0.1 for electrons, against a measured 1.2 and 2.8 (Supardan and colleagues, 2019)."], "against_photoemission": "This very pair wasn't compared. In the check's HfO₂ on GaN, the barrier for holes is 0.31 eV above the median of 2 series of measurements (whose values span 1.3 eV). This design may miss by another amount.", "quench_ps": 13.8, "partly_crystallised": false, "strongest_bragg_peak_of_the_cations": 0.492, "barriers_ev": {"electrons": 0.51, "holes": 1.32}, "r2scan_gap_at_one_k_point_ev": 2.233, "largest_force_left_ev_angstrom": 0.516, "structure_from_learned_potential": {"lattice_angstrom": [[9.567, 5.524, 0.0], [-9.567, 5.524, 0.0], [0.0, 0.0, 47.057]], "sites_fractional": [["Ga", 0.9959, 0.5047, 0.5947], ["Ga", 0.1673, 0.8337, 0.5953], ["Ga", 0.0047, 0.0054, 0.5973], ["Ga", 0.1667, 0.342, 0.5952], ["Ga", 0.3363, 0.6702, 0.5965], ["Ga", 0.3322, 0.1738, 0.5959], ["Ga", 0.5042, 0.5064, 0.5956], ["Ga", 0.6675, 0.8369, 0.5966], ["Ga", 0.4997, 0.0076, 0.5971], ["Ga", 0.6659, 0.3368, 0.595], ["Ga", 0.836, 0.6741, 0.5951], ["Ga", 0.8393, 0.1766, 0.5966], ["N", 0.1687, 0.6677, 0.5825], ["N", 0.333, 0.0051, 0.5834], ["N", 0.1667, 0.1737, 0.5827], ["N", 0.3363, 0.5055, 0.5823], ["N", 0.5011, 0.8408, 0.5833], ["N", 0.4996, 0.3377, 0.5821], ["N", 0.67, 0.6741, 0.582], ["N", 0.8362, 0.0052, 0.5841], ["N", 0.6683, 0.17, 0.5829], ["N", 0.8297, 0.5045, 0.5816], ["N", 0.0038, 0.8388, 0.582], ["N", 0.0002, 0.3398, 0.5815], ["Ga", 0.1673, 0.6666, 0.541], ["Ga", 0.3336, 0.0007, 0.5413], ["Ga", 0.1664, 0.1672, 0.5412], ["Ga", 0.3338, 0.5008, 0.541], ["Ga", 0.5003, 0.8345, 0.5415], ["Ga", 0.4999, 0.3341, 0.5409], ["Ga", 0.6672, 0.6677, 0.5409], ["Ga", 0.834, 0.0006, 0.5419], ["Ga", 0.667, 0.1667, 0.5413], ["Ga", 0.8327, 0.5005, 0.5406], ["Ga", 0.0005, 0.8342, 0.5409], ["Ga", 0.9998, 0.3337, 0.5406], ["N", 0.0, 0.5, 0.5275], ["N", 0.1667, 0.8333, 0.5275], ["N", 0.0, 0.0, 0.5275], ["N", 0.1667, 0.3333, 0.5275], ["N", 0.3333, 0.6667, 0.5275], ["N", 0.3333, 0.1667, 0.5275], ["N", 0.5, 0.5, 0.5275], ["N", 0.6667, 0.8333, 0.5275], ["N", 0.5, 0.0, 0.5275], ["N", 0.6667, 0.3333, 0.5275], ["N", 0.8333, 0.6667, 0.5275], ["N", 0.8333, 0.1667, 0.5275], ["Ga", 0.0, 0.5, 0.4859], ["Ga", 0.1667, 0.8333, 0.4859], ["Ga", 0.0, 0.0, 0.4859], ["Ga", 0.1667, 0.3333, 0.4859], ["Ga", 0.3333, 0.6667, 0.4859], ["Ga", 0.3333, 0.1667, 0.4859], ["Ga", 0.5, 0.5, 0.4859], ["Ga", 0.6667, 0.8333, 0.4859], ["Ga", 0.5, 0.0, 0.4859], ["Ga", 0.6667, 0.3333, 0.4859], ["Ga", 0.8333, 0.6667, 0.4859], ["Ga", 0.8333, 0.1667, 0.4859], ["N", 0.1667, 0.6667, 0.4723], ["N", 0.3333, 1.0, 0.4723], ["N", 0.1667, 0.1667, 0.4723], ["N", 0.3333, 0.5, 0.4723], ["N", 0.5, 0.8333, 0.4723], ["N", 0.5, 0.3333, 0.4723], ["N", 0.6667, 0.6667, 0.4723], ["N", 0.8333, 1.0, 0.4723], ["N", 0.6667, 0.1667, 0.4723], ["N", 0.8333, 0.5, 0.4723], ["N", 0.0, 0.8333, 0.4723], ["N", 1.0, 0.3333, 0.4723], ["Ga", 0.1667, 0.6667, 0.4307], ["Ga", 0.3333, 1.0, 0.4307], ["Ga", 0.1667, 0.1667, 0.4307], ["Ga", 0.3333, 0.5, 0.4307], ["Ga", 0.5, 0.8333, 0.4307], ["Ga", 0.5, 0.3333, 0.4307], ["Ga", 0.6667, 0.6667, 0.4307], ["Ga", 0.8333, 1.0, 0.4307], ["Ga", 0.6667, 0.1667, 0.4307], ["Ga", 0.8333, 0.5, 0.4307], ["Ga", 0.0, 0.8333, 0.4307], ["Ga", 1.0, 0.3333, 0.4307], ["N", 0.0, 0.5, 0.4171], ["N", 0.1667, 0.8333, 0.4171], ["N", 0.0, 0.0, 0.4171], ["N", 0.1667, 0.3333, 0.4171], ["N", 0.3333, 0.6667, 0.4171], ["N", 0.3333, 0.1667, 0.4171], ["N", 0.5, 0.5, 0.4171], ["N", 0.6667, 0.8333, 0.4171], ["N", 0.5, 0.0, 0.4171], ["N", 0.6667, 0.3333, 0.4171], ["N", 0.8333, 0.6667, 0.4171], ["N", 0.8333, 0.1667, 0.4171], ["Ga", 0.0, 0.5, 0.3755], ["Ga", 0.1667, 0.8333, 0.3755], ["Ga", 0.0, 0.0, 0.3755], ["Ga", 0.1667, 0.3333, 0.3755], ["Ga", 0.3333, 0.6667, 0.3755], ["Ga", 0.3333, 0.1667, 0.3755], ["Ga", 0.5, 0.5, 0.3755], ["Ga", 0.6667, 0.8333, 0.3755], ["Ga", 0.5, 0.0, 0.3755], ["Ga", 0.6667, 0.3333, 0.3755], ["Ga", 0.8333, 0.6667, 0.3755], ["Ga", 0.8333, 0.1667, 0.3755], ["N", 0.1667, 0.6667, 0.3619], ["N", 0.3333, 1.0, 0.3619], ["N", 0.1667, 0.1667, 0.3619], ["N", 0.3333, 0.5, 0.3619], ["N", 0.5, 0.8333, 0.3619], ["N", 0.5, 0.3333, 0.3619], ["N", 0.6667, 0.6667, 0.3619], ["N", 0.8333, 1.0, 0.3619], ["N", 0.6667, 0.1667, 0.3619], ["N", 0.8333, 0.5, 0.3619], ["N", 0.0, 0.8333, 0.3619], ["N", 1.0, 0.3333, 0.3619], ["H", 0.3333, 1.0, 0.3402], ["H", 0.1667, 0.1667, 0.3402], ["H", 0.3333, 0.5, 0.3402], ["H", 0.5, 0.8333, 0.3402], ["H", 0.6667, 0.6667, 0.3402], ["H", 0.6667, 0.1667, 0.3402], ["H", 0.8333, 0.5, 0.3402], ["H", 0.0, 0.8333, 0.3402], ["H", 1.0, 0.3333, 0.3402], ["Ga", 0.9939, 0.4988, 0.0007], ["Ga", 0.1604, 0.8302, 0.999], ["Ga", 0.9979, 0.9971, 0.0015], ["Ga", 0.1642, 0.3304, 0.0016], ["Ga", 0.3286, 0.6643, 0.0007], ["Ga", 0.3307, 0.1653, 0.9994], ["Ga", 0.4967, 0.4973, 1.0], ["Ga", 0.6606, 0.8276, 0.0019], ["Ga", 0.496, 0.9982, 0.9994], ["Ga", 0.6617, 0.328, 0.9994], ["Ga", 0.8282, 0.6628, 0.001], ["Ga", 0.8319, 0.1702, 0.0007], ["N", 0.1628, 0.6664, 0.0135], ["N", 0.3276, 0.9974, 0.0129], ["N", 0.1648, 0.1644, 0.014], ["N", 0.3312, 0.4997, 0.0141], ["N", 0.4947, 0.8313, 0.0136], ["N", 0.4955, 0.331, 0.0134], ["N", 0.6619, 0.6624, 0.0144], ["N", 0.8296, 0.9976, 0.0135], ["N", 0.6617, 0.1616, 0.0141], ["N", 0.8269, 0.494, 0.014], ["N", 0.997, 0.8303, 0.0141], ["N", 1.0, 0.3356, 0.0143], ["Ga", 0.1662, 0.6669, 0.055], ["Ga", 0.3325, 0.9996, 0.0546], ["Ga", 0.1671, 0.1664, 0.0554], ["Ga", 0.3336, 0.5003, 0.0553], ["Ga", 0.4992, 0.8335, 0.0552], ["Ga", 0.4996, 0.333, 0.0548], ["Ga", 0.666, 0.6657, 0.0555], ["Ga", 0.8331, 0.0, 0.0551], ["Ga", 0.6658, 0.1659, 0.0551], ["Ga", 0.8322, 0.4985, 0.0552], ["Ga", 0.0002, 0.8328, 0.0553], ["Ga", 0.0, 0.3338, 0.0554], ["N", 0.0, 0.5, 0.0688], ["N", 0.1667, 0.8333, 0.0688], ["N", 0.0, 0.0, 0.0688], ["N", 0.1667, 0.3333, 0.0688], ["N", 0.3333, 0.6667, 0.0688], ["N", 0.3333, 0.1667, 0.0688], ["N", 0.5, 0.5, 0.0688], ["N", 0.6667, 0.8333, 0.0688], ["N", 0.5, 0.0, 0.0688], ["N", 0.6667, 0.3333, 0.0688], ["N", 0.8333, 0.6667, 0.0688], ["N", 0.8333, 0.1667, 0.0688], ["Ga", 0.0, 0.5, 0.1104], ["Ga", 0.1667, 0.8333, 0.1104], ["Ga", 0.0, 0.0, 0.1104], ["Ga", 0.1667, 0.3333, 0.1104], ["Ga", 0.3333, 0.6667, 0.1104], ["Ga", 0.3333, 0.1667, 0.1104], ["Ga", 0.5, 0.5, 0.1104], ["Ga", 0.6667, 0.8333, 0.1104], ["Ga", 0.5, 0.0, 0.1104], ["Ga", 0.6667, 0.3333, 0.1104], ["Ga", 0.8333, 0.6667, 0.1104], ["Ga", 0.8333, 0.1667, 0.1104], ["N", 0.1667, 0.6667, 0.124], ["N", 0.3333, 1.0, 0.124], ["N", 0.1667, 0.1667, 0.124], ["N", 0.3333, 0.5, 0.124], ["N", 0.5, 0.8333, 0.124], ["N", 0.5, 0.3333, 0.124], ["N", 0.6667, 0.6667, 0.124], ["N", 0.8333, 1.0, 0.124], ["N", 0.6667, 0.1667, 0.124], ["N", 0.8333, 0.5, 0.124], ["N", 0.0, 0.8333, 0.124], ["N", 1.0, 0.3333, 0.124], ["Ga", 0.1667, 0.6667, 0.1656], ["Ga", 0.3333, 1.0, 0.1656], ["Ga", 0.1667, 0.1667, 0.1656], ["Ga", 0.3333, 0.5, 0.1656], ["Ga", 0.5, 0.8333, 0.1656], ["Ga", 0.5, 0.3333, 0.1656], ["Ga", 0.6667, 0.6667, 0.1656], ["Ga", 0.8333, 1.0, 0.1656], ["Ga", 0.6667, 0.1667, 0.1656], ["Ga", 0.8333, 0.5, 0.1656], ["Ga", 0.0, 0.8333, 0.1656], ["Ga", 1.0, 0.3333, 0.1656], ["N", 0.0, 0.5, 0.1792], ["N", 0.1667, 0.8333, 0.1792], ["N", 0.0, 0.0, 0.1792], ["N", 0.1667, 0.3333, 0.1792], ["N", 0.3333, 0.6667, 0.1792], ["N", 0.3333, 0.1667, 0.1792], ["N", 0.5, 0.5, 0.1792], ["N", 0.6667, 0.8333, 0.1792], ["N", 0.5, 0.0, 0.1792], ["N", 0.6667, 0.3333, 0.1792], ["N", 0.8333, 0.6667, 0.1792], ["N", 0.8333, 0.1667, 0.1792], ["Ga", 0.0, 0.5, 0.2208], ["Ga", 0.1667, 0.8333, 0.2208], ["Ga", 0.0, 0.0, 0.2208], ["Ga", 0.1667, 0.3333, 0.2208], ["Ga", 0.3333, 0.6667, 0.2208], ["Ga", 0.3333, 0.1667, 0.2208], ["Ga", 0.5, 0.5, 0.2208], ["Ga", 0.6667, 0.8333, 0.2208], ["Ga", 0.5, 0.0, 0.2208], ["Ga", 0.6667, 0.3333, 0.2208], ["Ga", 0.8333, 0.6667, 0.2208], ["Ga", 0.8333, 0.1667, 0.2208], ["N", 0.1667, 0.6667, 0.2344], ["N", 0.3333, 1.0, 0.2344], ["N", 0.1667, 0.1667, 0.2344], ["N", 0.3333, 0.5, 0.2344], ["N", 0.5, 0.8333, 0.2344], ["N", 0.5, 0.3333, 0.2344], ["N", 0.6667, 0.6667, 0.2344], ["N", 0.8333, 1.0, 0.2344], ["N", 0.6667, 0.1667, 0.2344], ["N", 0.8333, 0.5, 0.2344], ["N", 0.0, 0.8333, 0.2344], ["N", 1.0, 0.3333, 0.2344], ["H", 0.3333, 1.0, 0.256], ["H", 0.1667, 0.1667, 0.256], ["H", 0.3333, 0.5, 0.256], ["H", 0.5, 0.8333, 0.256], ["H", 0.6667, 0.6667, 0.256], ["H", 0.6667, 0.1667, 0.256], ["H", 0.8333, 0.5, 0.256], ["H", 0.0, 0.8333, 0.256], ["H", 1.0, 0.3333, 0.256], ["O", 0.8095, 0.6623, 0.8618], ["O", 0.9632, 0.4916, 0.633], ["O", 0.0538, 0.0702, 0.7909], ["O", 0.1059, 0.8453, 0.8386], ["O", 0.566, 0.1184, 0.6928], ["Hf", 0.8467, 0.9055, 0.7793], ["O", 0.6175, 0.4101, 0.7396], ["O", 0.1488, 0.6399, 0.913], ["O", 0.2151, 0.6584, 0.7525], ["In", 0.0615, 0.9941, 0.8298], ["Hf", 0.1363, 0.9926, 0.9324], ["Hf", 0.1959, 0.024, 0.7139], ["O", 0.4177, 0.8995, 0.8608], ["O", 0.2929, 0.5762, 0.8595], ["Hf", 0.848, 0.7701, 0.7179], ["O", 0.6341, 0.8034, 0.8619], ["In", 0.9365, 0.169, 0.882], ["Hf", 0.5066, 0.4661, 0.7101], ["Hf", 0.9109, 0.6521, 0.8258], ["O", 0.0342, 0.9996, 0.6356], ["O", 0.7924, 0.982, 0.9049], ["In", 0.8222, 0.0047, 0.9478], ["O", 0.8529, 0.1847, 0.9626], ["O", 0.3193, 0.1625, 0.959], ["O", 0.3114, 0.0072, 0.7449], ["O", 0.7749, 0.1486, 0.7275], ["O", 0.447, 0.516, 0.7468], ["Hf", 0.5159, 0.6632, 0.9346], ["O", 0.6568, 0.6624, 0.9085], ["In", 0.2643, 0.7978, 0.8322], ["O", 0.5275, 0.6134, 0.7992], ["O", 0.8993, 0.6765, 0.6875], ["O", 0.204, 0.8883, 0.6849], ["O", 0.8604, 0.9441, 0.7379], ["O", 0.2156, 0.4557, 0.781], ["Hf", 0.0212, 0.843, 0.6577], ["O", 0.4906, 0.3241, 0.9117], ["O", 0.9978, 0.993, 0.962], ["O", 0.4017, 0.2779, 0.7824], ["O", 0.652, 0.8179, 0.9622], ["O", 0.5065, 0.0343, 0.6375], ["O", 0.3397, 0.1963, 0.6906], ["Hf", 0.9464, 0.6397, 0.9347], ["O", 0.8792, 0.8106, 0.8119], ["In", 0.2367, 0.2734, 0.6619], ["Hf", 0.3289, 0.3276, 0.9333], ["Hf", 0.6082, 0.5105, 0.7765], ["O", 0.8504, 0.1948, 0.6361], ["O", 0.7421, 0.9781, 0.6923], ["O", 0.3565, 0.6845, 0.6363], ["O", 0.3079, 0.9861, 0.9168], ["O", 0.0472, 0.6031, 0.8467], ["Hf", 0.6468, 0.4718, 0.8834], ["O", 0.5202, 0.5392, 0.6338], ["O", 0.3278, 0.4997, 0.9184], ["O", 0.513, 0.8284, 0.7481], ["In", 0.6841, 0.0248, 0.6539], ["Hf", 0.3192, 0.8246, 0.934], ["O", 0.5142, 0.5011, 0.858], ["O", 0.7505, 0.6999, 0.758], ["O", 0.9647, 0.0092, 0.8648], ["O", 0.7394, 0.1012, 0.8569], ["Hf", 0.4779, 0.6399, 0.841], ["O", 0.6264, 0.1788, 0.8031], ["O", 0.1622, 0.8079, 0.6346], ["O", 0.6394, 0.6602, 0.6969], ["Hf", 0.4473, 0.1246, 0.7794], ["In", 0.8015, 0.5052, 0.6582], ["Hf", 0.5095, 0.1631, 0.9337], ["Hf", 0.509, 0.665, 0.6602], ["O", 0.9758, 0.3315, 0.8542], ["O", 0.8308, 0.6515, 0.9631], ["O", 0.6318, 0.2881, 0.9622], ["O", 0.3176, 0.6618, 0.9604], ["O", 0.0536, 0.2479, 0.6844], ["O", 0.6537, 0.8369, 0.6365], ["O", 0.9976, 0.9489, 0.6938], ["Hf", 0.9482, 0.1302, 0.7174], ["O", 0.1669, 0.1656, 0.9137], ["O", 0.9039, 0.3405, 0.8004], ["O", 0.1549, 0.3592, 0.634], ["O", 0.8121, 0.5103, 0.9087], ["O", 0.7029, 0.368, 0.8574], ["O", 0.1479, 0.8222, 0.9584], ["Hf", 0.0402, 0.4708, 0.7705], ["O", 0.1442, 0.5707, 0.6786], ["O", 0.4807, 0.4979, 0.9607], ["O", 0.6486, 0.3338, 0.6343], ["O", 0.7583, 0.0138, 0.7879], ["Hf", 0.5821, 0.9632, 0.7163], ["O", 0.8567, 0.6888, 0.6343], ["Hf", 0.7072, 0.3067, 0.7175], ["O", 0.5863, 0.1424, 0.7495], ["Hf", 0.7753, 0.1869, 0.7714], ["O", 0.6066, 0.1079, 0.9074], ["O", 0.0383, 0.83, 0.7398], ["O", 0.3023, 0.9372, 0.7958], ["Hf", 0.109, 0.5128, 0.8742], ["O", 0.456, 0.8172, 0.6854], ["O", 0.3738, 0.7187, 0.8093], ["Hf", 0.5844, 0.9542, 0.8816], ["Hf", 0.8128, 0.817, 0.8838], ["O", 0.4593, 0.981, 0.9604], ["O", 0.4741, 0.8053, 0.9145], ["O", 0.9727, 0.8274, 0.9125], ["Hf", 0.0111, 0.3829, 0.6608], ["O", 0.7426, 0.5121, 0.8037], ["O", 0.8608, 0.3992, 0.7479], ["O", 0.6129, 0.3816, 0.686], ["O", 0.0387, 0.3549, 0.907], ["Hf", 0.1406, 0.472, 0.9401], ["Hf", 0.4951, 0.1981, 0.6607], ["Hf", 0.1744, 0.8075, 0.7639], ["O", 0.3424, 0.1951, 0.6354], ["Hf", 0.2667, 0.7565, 0.6657], ["O", 0.8488, 0.3672, 0.6852], ["Hf", 0.776, 0.2705, 0.8361], ["Hf", 0.3969, 0.6514, 0.7708], ["O", 0.0048, 0.514, 0.9609], ["In", 0.196, 0.2648, 0.7706], ["O", 0.1451, 0.1591, 0.7321], ["O", 0.1816, 0.3409, 0.9623], ["O", 0.9932, 0.2574, 0.755], ["O", 0.3743, 0.4725, 0.6822], ["O", 0.0374, 0.6493, 0.7896]]}, "structure_after_r2scan": {"lattice_angstrom": [[9.567, 5.524, 0.0], [-9.567, 5.524, 0.0], [0.0, 0.0, 47.057]], "sites_fractional": [["Ga", 0.9987, 0.5017, 0.5951], ["Ga", 0.1699, 0.831, 0.5956], ["Ga", 0.0073, 0.0023, 0.5978], ["Ga", 0.1694, 0.339, 0.5958], ["Ga", 0.3392, 0.6678, 0.5967], ["Ga", 0.3352, 0.1714, 0.5966], ["Ga", 0.5066, 0.5044, 0.5956], ["Ga", 0.67, 0.8346, 0.5969], ["Ga", 0.5029, 0.0051, 0.5973], ["Ga", 0.668, 0.3343, 0.5954], ["Ga", 0.8385, 0.6718, 0.5958], ["Ga", 0.8413, 0.1739, 0.5971], ["N", 0.1711, 0.6653, 0.5826], ["N", 0.3357, 0.0031, 0.5837], ["N", 0.1695, 0.171, 0.5831], ["N", 0.3384, 0.503, 0.5825], ["N", 0.5037, 0.8385, 0.5834], ["N", 0.5019, 0.3355, 0.5823], ["N", 0.6729, 0.6723, 0.5822], ["N", 0.8388, 0.0031, 0.5844], ["N", 0.6709, 0.1681, 0.583], ["N", 0.8326, 0.5024, 0.5821], ["N", 0.0062, 0.8364, 0.5822], ["N", 0.003, 0.3371, 0.5819], ["Ga", 0.1675, 0.6663, 0.5411], ["Ga", 0.3339, 0.0006, 0.5416], ["Ga", 0.1668, 0.167, 0.5415], ["Ga", 0.3339, 0.5005, 0.5411], ["Ga", 0.5006, 0.8343, 0.5416], ["Ga", 0.5001, 0.3337, 0.541], ["Ga", 0.6678, 0.6677, 0.541], ["Ga", 0.8343, 0.0004, 0.5421], ["Ga", 0.6673, 0.1666, 0.5414], ["Ga", 0.833, 0.5005, 0.5409], ["Ga", 0.0007, 0.8339, 0.5411], ["Ga", 0.0002, 0.3335, 0.5409], ["N", 0.0, 0.5, 0.5275], ["N", 0.1667, 0.8333, 0.5275], ["N", 0.0, 0.0, 0.5275], ["N", 0.1667, 0.3333, 0.5275], ["N", 0.3333, 0.6667, 0.5275], ["N", 0.3333, 0.1667, 0.5275], ["N", 0.5, 0.5, 0.5275], ["N", 0.6667, 0.8333, 0.5275], ["N", 0.5, 0.0, 0.5275], ["N", 0.6667, 0.3333, 0.5275], ["N", 0.8333, 0.6667, 0.5275], ["N", 0.8333, 0.1667, 0.5275], ["Ga", 0.0, 0.5, 0.4859], ["Ga", 0.1667, 0.8333, 0.4859], ["Ga", 0.0, 0.0, 0.4859], ["Ga", 0.1667, 0.3333, 0.4859], ["Ga", 0.3333, 0.6667, 0.4859], ["Ga", 0.3333, 0.1667, 0.4859], ["Ga", 0.5, 0.5, 0.4859], ["Ga", 0.6667, 0.8333, 0.4859], ["Ga", 0.5, 0.0, 0.4859], ["Ga", 0.6667, 0.3333, 0.4859], ["Ga", 0.8333, 0.6667, 0.4859], ["Ga", 0.8333, 0.1667, 0.4859], ["N", 0.1667, 0.6667, 0.4723], ["N", 0.3333, 1.0, 0.4723], ["N", 0.1667, 0.1667, 0.4723], ["N", 0.3333, 0.5, 0.4723], ["N", 0.5, 0.8333, 0.4723], ["N", 0.5, 0.3333, 0.4723], ["N", 0.6667, 0.6667, 0.4723], ["N", 0.8333, 1.0, 0.4723], ["N", 0.6667, 0.1667, 0.4723], ["N", 0.8333, 0.5, 0.4723], ["N", 0.0, 0.8333, 0.4723], ["N", 1.0, 0.3333, 0.4723], ["Ga", 0.1667, 0.6667, 0.4307], ["Ga", 0.3333, 1.0, 0.4307], ["Ga", 0.1667, 0.1667, 0.4307], ["Ga", 0.3333, 0.5, 0.4307], ["Ga", 0.5, 0.8333, 0.4307], ["Ga", 0.5, 0.3333, 0.4307], ["Ga", 0.6667, 0.6667, 0.4307], ["Ga", 0.8333, 1.0, 0.4307], ["Ga", 0.6667, 0.1667, 0.4307], ["Ga", 0.8333, 0.5, 0.4307], ["Ga", 0.0, 0.8333, 0.4307], ["Ga", 1.0, 0.3333, 0.4307], ["N", 0.0, 0.5, 0.4171], ["N", 0.1667, 0.8333, 0.4171], ["N", 0.0, 0.0, 0.4171], ["N", 0.1667, 0.3333, 0.4171], ["N", 0.3333, 0.6667, 0.4171], ["N", 0.3333, 0.1667, 0.4171], ["N", 0.5, 0.5, 0.4171], ["N", 0.6667, 0.8333, 0.4171], ["N", 0.5, 0.0, 0.4171], ["N", 0.6667, 0.3333, 0.4171], ["N", 0.8333, 0.6667, 0.4171], ["N", 0.8333, 0.1667, 0.4171], ["Ga", 0.0, 0.5, 0.3755], ["Ga", 0.1667, 0.8333, 0.3755], ["Ga", 0.0, 0.0, 0.3755], ["Ga", 0.1667, 0.3333, 0.3755], ["Ga", 0.3333, 0.6667, 0.3755], ["Ga", 0.3333, 0.1667, 0.3755], ["Ga", 0.5, 0.5, 0.3755], ["Ga", 0.6667, 0.8333, 0.3755], ["Ga", 0.5, 0.0, 0.3755], ["Ga", 0.6667, 0.3333, 0.3755], ["Ga", 0.8333, 0.6667, 0.3755], ["Ga", 0.8333, 0.1667, 0.3755], ["N", 0.1667, 0.6667, 0.3619], ["N", 0.3333, 1.0, 0.3619], ["N", 0.1667, 0.1667, 0.3619], ["N", 0.3333, 0.5, 0.3619], ["N", 0.5, 0.8333, 0.3619], ["N", 0.5, 0.3333, 0.3619], ["N", 0.6667, 0.6667, 0.3619], ["N", 0.8333, 1.0, 0.3619], ["N", 0.6667, 0.1667, 0.3619], ["N", 0.8333, 0.5, 0.3619], ["N", 0.0, 0.8333, 0.3619], ["N", 1.0, 0.3333, 0.3619], ["H", 0.3333, 1.0, 0.3402], ["H", 0.1667, 0.1667, 0.3402], ["H", 0.3333, 0.5, 0.3402], ["H", 0.5, 0.8333, 0.3402], ["H", 0.6667, 0.6667, 0.3402], ["H", 0.6667, 0.1667, 0.3402], ["H", 0.8333, 0.5, 0.3402], ["H", 0.0, 0.8333, 0.3402], ["H", 1.0, 0.3333, 0.3402], ["Ga", 0.9928, 0.4986, 0.0005], ["Ga", 0.1599, 0.8306, 0.9984], ["Ga", 0.9967, 0.9966, 0.0009], ["Ga", 0.1627, 0.3313, 0.001], ["Ga", 0.3282, 0.665, 0.9999], ["Ga", 0.3287, 0.1649, 0.9991], ["Ga", 0.4954, 0.4974, 0.9992], ["Ga", 0.6599, 0.8279, 0.0011], ["Ga", 0.4945, 0.9983, 0.999], ["Ga", 0.6604, 0.3281, 0.9994], ["Ga", 0.8282, 0.6628, 0.0004], ["Ga", 0.8306, 0.1688, 0.0003], ["N", 0.1625, 0.6666, 0.013], ["N", 0.3267, 0.9979, 0.0127], ["N", 0.1632, 0.1649, 0.0135], ["N", 0.3303, 0.5002, 0.0136], ["N", 0.4943, 0.8316, 0.0132], ["N", 0.4937, 0.3312, 0.0131], ["N", 0.6612, 0.6624, 0.0136], ["N", 0.8288, 0.9967, 0.0133], ["N", 0.6607, 0.1615, 0.0138], ["N", 0.8263, 0.4944, 0.0138], ["N", 0.9966, 0.8303, 0.0138], ["N", 0.9985, 0.3352, 0.014], ["Ga", 0.1663, 0.6671, 0.0548], ["Ga", 0.3323, 0.9998, 0.0545], ["Ga", 0.1668, 0.1666, 0.0551], ["Ga", 0.3335, 0.5005, 0.055], ["Ga", 0.4991, 0.8335, 0.0549], ["Ga", 0.4992, 0.3332, 0.0547], ["Ga", 0.6659, 0.6657, 0.0551], ["Ga", 0.8329, 0.9998, 0.055], ["Ga", 0.6656, 0.1659, 0.0549], ["Ga", 0.8322, 0.4988, 0.0551], ["Ga", 0.0001, 0.8328, 0.0551], ["Ga", 0.9999, 0.3339, 0.0553], ["N", 0.0, 0.5, 0.0688], ["N", 0.1667, 0.8333, 0.0688], ["N", 0.0, 0.0, 0.0688], ["N", 0.1667, 0.3333, 0.0688], ["N", 0.3333, 0.6667, 0.0688], ["N", 0.3333, 0.1667, 0.0688], ["N", 0.5, 0.5, 0.0688], ["N", 0.6667, 0.8333, 0.0688], ["N", 0.5, 0.0, 0.0688], ["N", 0.6667, 0.3333, 0.0688], ["N", 0.8333, 0.6667, 0.0688], ["N", 0.8333, 0.1667, 0.0688], ["Ga", 0.0, 0.5, 0.1104], ["Ga", 0.1667, 0.8333, 0.1104], ["Ga", 0.0, 0.0, 0.1104], ["Ga", 0.1667, 0.3333, 0.1104], ["Ga", 0.3333, 0.6667, 0.1104], ["Ga", 0.3333, 0.1667, 0.1104], ["Ga", 0.5, 0.5, 0.1104], ["Ga", 0.6667, 0.8333, 0.1104], ["Ga", 0.5, 0.0, 0.1104], ["Ga", 0.6667, 0.3333, 0.1104], ["Ga", 0.8333, 0.6667, 0.1104], ["Ga", 0.8333, 0.1667, 0.1104], ["N", 0.1667, 0.6667, 0.124], ["N", 0.3333, 1.0, 0.124], ["N", 0.1667, 0.1667, 0.124], ["N", 0.3333, 0.5, 0.124], ["N", 0.5, 0.8333, 0.124], ["N", 0.5, 0.3333, 0.124], ["N", 0.6667, 0.6667, 0.124], ["N", 0.8333, 1.0, 0.124], ["N", 0.6667, 0.1667, 0.124], ["N", 0.8333, 0.5, 0.124], ["N", 0.0, 0.8333, 0.124], ["N", 1.0, 0.3333, 0.124], ["Ga", 0.1667, 0.6667, 0.1656], ["Ga", 0.3333, 1.0, 0.1656], ["Ga", 0.1667, 0.1667, 0.1656], ["Ga", 0.3333, 0.5, 0.1656], ["Ga", 0.5, 0.8333, 0.1656], ["Ga", 0.5, 0.3333, 0.1656], ["Ga", 0.6667, 0.6667, 0.1656], ["Ga", 0.8333, 1.0, 0.1656], ["Ga", 0.6667, 0.1667, 0.1656], ["Ga", 0.8333, 0.5, 0.1656], ["Ga", 0.0, 0.8333, 0.1656], ["Ga", 1.0, 0.3333, 0.1656], ["N", 0.0, 0.5, 0.1792], ["N", 0.1667, 0.8333, 0.1792], ["N", 0.0, 0.0, 0.1792], ["N", 0.1667, 0.3333, 0.1792], ["N", 0.3333, 0.6667, 0.1792], ["N", 0.3333, 0.1667, 0.1792], ["N", 0.5, 0.5, 0.1792], ["N", 0.6667, 0.8333, 0.1792], ["N", 0.5, 0.0, 0.1792], ["N", 0.6667, 0.3333, 0.1792], ["N", 0.8333, 0.6667, 0.1792], ["N", 0.8333, 0.1667, 0.1792], ["Ga", 0.0, 0.5, 0.2208], ["Ga", 0.1667, 0.8333, 0.2208], ["Ga", 0.0, 0.0, 0.2208], ["Ga", 0.1667, 0.3333, 0.2208], ["Ga", 0.3333, 0.6667, 0.2208], ["Ga", 0.3333, 0.1667, 0.2208], ["Ga", 0.5, 0.5, 0.2208], ["Ga", 0.6667, 0.8333, 0.2208], ["Ga", 0.5, 0.0, 0.2208], ["Ga", 0.6667, 0.3333, 0.2208], ["Ga", 0.8333, 0.6667, 0.2208], ["Ga", 0.8333, 0.1667, 0.2208], ["N", 0.1667, 0.6667, 0.2344], ["N", 0.3333, 1.0, 0.2344], ["N", 0.1667, 0.1667, 0.2344], ["N", 0.3333, 0.5, 0.2344], ["N", 0.5, 0.8333, 0.2344], ["N", 0.5, 0.3333, 0.2344], ["N", 0.6667, 0.6667, 0.2344], ["N", 0.8333, 1.0, 0.2344], ["N", 0.6667, 0.1667, 0.2344], ["N", 0.8333, 0.5, 0.2344], ["N", 0.0, 0.8333, 0.2344], ["N", 1.0, 0.3333, 0.2344], ["H", 0.3333, 1.0, 0.256], ["H", 0.1667, 0.1667, 0.256], ["H", 0.3333, 0.5, 0.256], ["H", 0.5, 0.8333, 0.256], ["H", 0.6667, 0.6667, 0.256], ["H", 0.6667, 0.1667, 0.256], ["H", 0.8333, 0.5, 0.256], ["H", 0.0, 0.8333, 0.256], ["H", 1.0, 0.3333, 0.256], ["O", 0.7986, 0.6464, 0.8601], ["O", 0.9696, 0.4833, 0.6336], ["O", 0.0744, 0.0513, 0.7936], ["O", 0.1116, 0.7863, 0.8442], ["O", 0.5814, 0.1116, 0.6927], ["Hf", 0.8686, 0.8973, 0.781], ["O", 0.6313, 0.4022, 0.74], ["O", 0.1488, 0.6427, 0.913], ["O", 0.2223, 0.649, 0.7545], ["In", 0.0938, 0.955, 0.8303], ["Hf", 0.1332, 0.9861, 0.932], ["Hf", 0.2066, 0.0109, 0.7159], ["O", 0.4741, 0.9556, 0.8568], ["O", 0.2994, 0.6297, 0.8565], ["Hf", 0.8547, 0.7589, 0.7192], ["O", 0.6464, 0.8113, 0.8599], ["In", 0.9927, 0.165, 0.8811], ["Hf", 0.5164, 0.455, 0.7104], ["Hf", 0.9077, 0.6209, 0.8271], ["O", 0.04, 0.9928, 0.636], ["O", 0.8145, 0.9849, 0.9027], ["In", 0.8224, 0.0041, 0.946], ["O", 0.8491, 0.1801, 0.9622], ["O", 0.3122, 0.161, 0.9585], ["O", 0.3205, 0.9857, 0.7467], ["O", 0.7861, 0.1362, 0.7293], ["O", 0.4618, 0.5075, 0.7473], ["Hf", 0.5131, 0.6654, 0.9333], ["O", 0.6544, 0.6649, 0.9078], ["In", 0.3084, 0.8115, 0.835], ["O", 0.5364, 0.6039, 0.8], ["O", 0.9105, 0.6705, 0.6882], ["O", 0.2157, 0.8848, 0.6851], ["O", 0.8735, 0.9328, 0.7397], ["O", 0.2279, 0.4448, 0.7818], ["Hf", 0.0301, 0.8386, 0.6586], ["O", 0.4801, 0.3183, 0.9119], ["O", 0.9965, 0.9904, 0.9613], ["O", 0.416, 0.2692, 0.7821], ["O", 0.65, 0.8181, 0.9612], ["O", 0.511, 0.0277, 0.6378], ["O", 0.3497, 0.1868, 0.6923], ["Hf", 0.9418, 0.6331, 0.9334], ["O", 0.9094, 0.7914, 0.8104], ["In", 0.243, 0.2644, 0.6632], ["Hf", 0.3227, 0.3271, 0.9333], ["Hf", 0.6152, 0.4986, 0.777], ["O", 0.8549, 0.1882, 0.6367], ["O", 0.7549, 0.969, 0.6931], ["O", 0.3633, 0.6786, 0.6363], ["O", 0.3077, 0.9868, 0.9156], ["O", 0.9437, 0.4802, 0.8496], ["Hf", 0.6313, 0.4618, 0.8834], ["O", 0.5269, 0.5355, 0.6337], ["O", 0.3234, 0.4983, 0.9167], ["O", 0.5237, 0.8132, 0.7468], ["In", 0.69, 0.0188, 0.6555], ["Hf", 0.321, 0.8246, 0.9323], ["O", 0.4979, 0.5027, 0.8599], ["O", 0.7637, 0.6871, 0.7593], ["O", 0.9812, 0.9827, 0.8618], ["O", 0.786, 0.1429, 0.8606], ["Hf", 0.486, 0.6484, 0.8403], ["O", 0.6301, 0.1645, 0.8041], ["O", 0.169, 0.8029, 0.6347], ["O", 0.6493, 0.6503, 0.6975], ["Hf", 0.4537, 0.1124, 0.7805], ["In", 0.8102, 0.4986, 0.6591], ["Hf", 0.5089, 0.1627, 0.9337], ["Hf", 0.5172, 0.6586, 0.6608], ["O", 0.0874, 0.3276, 0.853], ["O", 0.8334, 0.6526, 0.9625], ["O", 0.6272, 0.2898, 0.9623], ["O", 0.3202, 0.6653, 0.9593], ["O", 0.0623, 0.2418, 0.686], ["O", 0.6587, 0.8322, 0.6368], ["O", 0.0094, 0.9414, 0.6955], ["Hf", 0.9596, 0.1181, 0.7189], ["O", 0.1545, 0.1615, 0.9123], ["O", 0.9077, 0.3216, 0.8023], ["O", 0.1609, 0.3506, 0.6348], ["O", 0.7991, 0.5065, 0.9083], ["O", 0.6486, 0.3305, 0.8585], ["O", 0.149, 0.8259, 0.9577], ["Hf", 0.0474, 0.4537, 0.7731], ["O", 0.1549, 0.5671, 0.6784], ["O", 0.475, 0.4968, 0.9597], ["O", 0.6545, 0.3284, 0.6347], ["O", 0.7697, 0.9955, 0.7895], ["Hf", 0.5946, 0.9556, 0.717], ["O", 0.8646, 0.6839, 0.6349], ["Hf", 0.7208, 0.2967, 0.7192], ["O", 0.5941, 0.1283, 0.7505], ["Hf", 0.7819, 0.1675, 0.774], ["O", 0.6169, 0.1108, 0.9097], ["O", 0.0474, 0.8157, 0.7413], ["O", 0.2909, 0.9372, 0.7999], ["Hf", 0.1072, 0.4904, 0.871], ["O", 0.4675, 0.8134, 0.685], ["O", 0.4008, 0.7341, 0.8065], ["Hf", 0.6193, 0.9789, 0.8818], ["Hf", 0.8161, 0.8082, 0.8823], ["O", 0.4563, 0.9811, 0.96], ["O", 0.4808, 0.8134, 0.9123], ["O", 0.9746, 0.8203, 0.9116], ["Hf", 0.0203, 0.3775, 0.6618], ["O", 0.7414, 0.4811, 0.8049], ["O", 0.8745, 0.3854, 0.7491], ["O", 0.6236, 0.3729, 0.6867], ["O", 0.0315, 0.3584, 0.9058], ["Hf", 0.1364, 0.475, 0.9385], ["Hf", 0.5033, 0.1904, 0.6614], ["Hf", 0.1758, 0.7916, 0.7671], ["O", 0.3498, 0.1895, 0.6363], ["Hf", 0.2775, 0.7534, 0.6656], ["O", 0.8595, 0.3602, 0.6864], ["Hf", 0.768, 0.28, 0.8372], ["Hf", 0.4066, 0.6415, 0.7704], ["O", 0.0014, 0.5121, 0.9607], ["In", 0.2019, 0.2483, 0.7736], ["O", 0.1567, 0.1472, 0.7339], ["O", 0.1767, 0.3431, 0.9615], ["O", 0.0015, 0.2379, 0.7577], ["O", 0.3847, 0.4643, 0.6825], ["O", 0.0446, 0.627, 0.7928]]}, "definitions": "The barrier for holes is the channel's valence edge less the insulator's, and that for electrons is the insulator's conduction edge less the channel's. By our own rule, the glass's valence edge passes over one filled level for every 20 anions, which in oxides usually puts it 0.2 to 0.7 eV under the highest, and with nitrogen can put it further. Its conduction edge passes over up to as many empty levels that are spread over fewer than ten atoms.", "run_times": ["r²SCAN and HSE06 on the channel's crystal (4 atoms): 11 s on 16 vCPUs (Intel Xeon).", "melt, quench and vibrations of the glass with PET-MAD, 6 runs (116 atoms): 917 to 993 s each on 4 vCPUs (Intel Xeon).", "r²SCAN relaxation of the glass in the DFT code, 6 runs (116 atoms): 308 to 1,742 s each on 16 vCPUs (AMD EPYC, Intel Xeon).", "levels of the glass in the DFT code, once with HSE06 and twice with dielectric-dependent PBE0, 6 runs (116 atoms): 641 to 808 s each on 16 vCPUs (AMD EPYC).", "melt and quench of the insulator on the channel with PET-MAD, 10 runs (293 atoms): 1,202 to 4,118 s each on 16 vCPUs (AMD EPYC).", "r²SCAN relaxation of the stack in the DFT code, 10 runs (383 atoms): 450 to 1,464 s each on 16 vCPUs (AMD EPYC, Intel Xeon)."]}